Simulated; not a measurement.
{"formula": "NaTl2PuF6", "space_group": "C2/m", "property": "refractive index and optical absorption", "method": {"name": "r²SCAN by independent particles, moved to HSE06's gap, without excitons, local fields, phonons or spin–orbit coupling", "program": "dft", "known_error": "In our test on PbTe, whose gap spin–orbit coupling nearly closes, this method falsely made it a solar cell of 28% efficiency."}, "notes": ["Spin–orbit coupling, which is left out, splits a partly filled f shell, and may change the gap and this spectrum markedly.", "The onsets share the error of HSE06's gap. We have no test on such magnets, and in our tests on four magnetic dioxides of actinides HSE06 missed the measured gap by 0.3 eV on average.", "Coordinates of k are in the reciprocal axes of the conventional cell.", "The remaining notes are on the crystal's structure and ground state.", "A partly filled 5f shell has several states in r²SCAN, and a calculation can end in one that is up to 0.1 eV per atom above the lowest, with another gap and another ranking of the magnetic orders.", "r²SCAN puts the filled 5f levels of plutonium too high and the empty ones too low, so the real gap may be much wider than r²SCAN's, as it was by 1.5 to 2 eV in our tests of three dioxides.", "With spin–orbit coupling a gap in r²SCAN is usually too narrow, so it needn't be nearer the real one than the gap without.", "r²SCAN can choose the wrong magnetic order, or give one to a crystal that really has none."], "caution": "Some of these results are doubtful; see the notes after them.", "structure": {"cell": {"a": 10.726, "b": 6.183, "c": 6.491, "beta": 123.37}, "sites": [["Na", "2a", 0, 0, 0], ["Tl", "4i", 0.2623, 0, 0.7875], ["Pu", "2d", 0, 0.5, 0.5], ["F", "4i", 0.2488, 0, 0.3076], ["F", "8j", 0.0526, 0.2584, 0.807]], "relaxed_in": "r²SCAN", "starting_structure": "a calculated one from the Alexandria database"}, "values": {"refractive_index_at_long_wavelengths": 1.7, "electronic_permittivity": 2.89, "refractive_index_at_589_nm": 1.73, "refractive_index_at_589_nm_by_polarisation": {"along b": 1.72, "along c": 1.73, "perpendicular to the bc plane": 1.74}, "birefringence_at_long_wavelengths": 0.019, "birefringence_at_589_nm": 0.022, "abbe_number": null, "onset_of_direct_absorption_at_1_per_μm_eV": 3.52, "onset_above_band_gap_eV": 1.25, "onset_of_direct_absorption_at_10_per_μm_eV": 6.75, "direct_absorption_at_589_nm_per_μm": 0, "efficiency_of_an_ideal_solar_cell_0.5_μm_thick_by_direct_absorption_percent": 3.8}, "ground_state": {"method": "r²SCAN", "program": "dft", "energy_above_hull_meV_per_atom": 58, "magnetic_order": "ferromagnetic", "kind_of_order_is_decided_in_this_method": false}, "notes_on_the_results": {"notes": ["Spin–orbit coupling takes much of r²SCAN's gap, so this spectrum, which lacks it, may be far from the real one.", "Every transition is moved up by 1.79 eV, which makes the least direct gap 2.38 eV, as in HSE06. The band gap in HSE06 is 2.28 eV, and without phonons nothing is absorbed between the two.", "The transition across r²SCAN's least direct gap, at the zone-boundary point k = (1, 0, 0), is weak: its Kane energy 2|p|²/m is 0.01 eV, as a mean over polarisations. No transition at that point up to 3.0 eV higher has a mean Kane energy of 1 eV.", "Direct absorption that is under 1 per μm, but can still matter in a thick piece, begins at the least direct gap of 2.38 eV.", "Some polarisation reaches 1 per μm at 2.86 eV, but from 3.03 to 3.42 eV none does, and only at 3.66 eV do they all. The first polarisation lies nearly perpendicular to the bc plane and the last nearly perpendicular to the ab plane, 62° apart. In between, the strongest absorption falls back to 0.61 per μm, at 3.28 eV.", "Up to 9 eV, the mean ε₂, smoothed by 0.1 eV, has peaks of 0.37 at 4.7 eV and 3.5 at 7.8 eV.", "The mean index rises by 0.0264 from 656 to 486 nm, for an Abbe number of 27.7, which doesn't count, since the crystal absorbs at or near those wavelengths.", "Sunlight (AM1.5G) offers 9.3 mA/cm² above the band gap of 2.28 eV, of which a film 500 nm thick on a mirror, with no reflection at its front, absorbs 2.1 by direct transitions. With only the radiative loss of a perfect absorber with that gap, a film's efficiency would be 3.8%. That is as uncertain as the absorption near the edge.", "The shift exceeds the gap that it corrects, so the strength of the absorption near the edge is uncertain. Where that absorption is strong, the index is uncertain too, even at long wavelengths. In a magnet one shift for all transitions is crude, and those within an ion's own shell, which colour many such crystals, are missing. With Tl and Pu, spin–orbit coupling could lower the edge by anything from almost nothing to about 1.2 eV, and no value from this spectrum is corrected for that. If p, d or f levels of Tl and Pu form a band edge, spin–orbit coupling mixes them, which can brighten a weak or forbidden transition, though not one that parity forbids, and can shrink the spread between polarisations. r²SCAN misplaces the f levels of Pu, so the transitions from or to them are unreliable.", "A weaker band lies below the main absorption, and the onset at 1 per μm may be either's.", "The remaining notes are on the crystal's structure and ground state.", "The ground state's moments on plutonium are the spins alone, without the orbital moments that spin–orbit coupling brings. The real moments on plutonium, and their order, may be quite different, or they may vanish.", "The magnetic order is undecided, since the lowest states are too close to rank with confidence.", "The gap depends on the order: in r²SCAN and on the same k-points, another state, with opposed spins and no net moment, has a gap that is 0.10 eV wider."]}, "run_times": {"this_property": ["HSE06 single point with band energies, 2 runs (10 atoms, 48 k-points, bands at 4 k-points, spin-polarised): 2.0 to 3.0 min each on 16 vCPUs (Intel Xeon).", "PBEsol+U single point, 2 runs (10 atoms, 16 k-points, spin-polarised): 9 to 15 s each on 4 vCPUs (Intel Xeon).", "PBEsol+U search for the lowest filling of the orbitals (10 atoms, 16 k-points, spin-polarised, light settings): 33 s on 4 vCPUs (Intel Xeon).", "r²SCAN single point with independent-particle optics, 2 runs (10 atoms, 6×6×6 k-mesh, spin-polarised): 52 s (1 k-point for the optics, 27 empty bands) and 2.8 min (49 empty bands, k·p interpolation between the k-points) on 16 vCPUs (Intel Xeon).", "Together these used 2.4 vCPU-hours."]}}